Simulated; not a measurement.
{"formula": "BaVO3", "space_group": "P1", "property": "refractive index and optical absorption", "method": {"name": "r²SCAN+U by independent particles, moved to HSE06's gap, without excitons, local fields, phonons or spin–orbit coupling", "program": "dft", "known_error": "We have no test on magnets, and in our tests on 54 other crystals with direct gaps over 1.2 eV, it missed the refractive index measured below the gap by 3% on average."}, "notes": ["HSE06 can hold up moments and open a false gap in a compound that is really a metal, as many with one d electron or a mixed valence are.", "The onsets share the error of HSE06's gap. In our tests on seven magnetic oxides of Ti or V, HSE06's gap was 0.9 to 2.2 eV wider than the measured one.", "The remaining notes are on the crystal's structure and ground state.", "In our tests on oxides, the gap in r²SCAN with a U missed measured ones by 0.5 eV on average, and was about as often too wide as too narrow.", "r²SCAN+U can choose the wrong magnetic order, or give one to a crystal that really has none.", "With a U, an order of the d orbitals can distort a crystal far more than it really does."], "caution": "Some of these results are doubtful; see the notes after them.", "values": {"refractive_index_at_long_wavelengths": 2.49, "electronic_permittivity": 6.22, "refractive_index_at_589_nm": 2.58, "refractive_index_at_589_nm_by_polarisation": {"at 10° from a": 2.25, "at 40° from c": 2.59, "at 43° from b": 2.91}, "birefringence_at_long_wavelengths": 0.234, "birefringence_at_589_nm": 0.663, "abbe_number": null, "onset_of_direct_absorption_at_1_per_μm_eV": 1.76, "onset_above_band_gap_eV": 0.14, "onset_of_direct_absorption_at_10_per_μm_eV": 1.94, "direct_absorption_at_589_nm_per_μm": 17, "efficiency_of_an_ideal_solar_cell_0.5_μm_thick_by_direct_absorption_percent": 25.0}, "structure": {"cell": {"a": 5.679, "b": 5.693, "c": 11.625, "alpha": 89.04, "beta": 89.88, "gamma": 60.17}, "sites": [["Ba", "1a", 0, 0, 0], ["Ba", "1a", 0.017, 0.9944, 0.3893], ["Ba", "1a", 0.3354, 0.3261, 0.1918], ["Ba", "1a", 0.3536, 0.3282, 0.8029], ["Ba", "1a", 0.6879, 0.6608, 0.5968], ["V", "1a", 0.0161, 0.9988, 0.6859], ["V", "1a", 0.354, 0.3287, 0.5017], ["V", "1a", 0.6445, 0.6654, 0.0973], ["V", "1a", 0.6898, 0.6624, 0.3203], ["V", "1a", 0.6953, 0.6581, 0.8735], ["O", "1a", 0.0209, 0.4937, 0.4024], ["O", "1a", 0.1836, 0.1468, 0.6054], ["O", "1a", 0.1884, 0.6604, 0.5972], ["O", "1a", 0.3649, 0.8163, 0.1938], ["O", "1a", 0.3695, 0.8191, 0.8017], ["O", "1a", 0.5198, 0.9956, 0.4009], ["O", "1a", 0.5222, 0.5083, 0.0001], ["O", "1a", 0.5236, 0.503, 0.393], ["O", "1a", 0.5312, 0.9618, 0.9992], ["O", "1a", 0.6899, 0.1587, 0.5962], ["O", "1a", 0.8185, 0.8084, 0.202], ["O", "1a", 0.829, 0.3641, 0.1948], ["O", "1a", 0.8533, 0.3276, 0.7932], ["O", "1a", 0.8628, 0.8279, 0.7911], ["O", "1a", 0.9656, 0.5178, 0.9904]], "relaxed_in": "r²SCAN+U (U = 1 eV on V)", "starting_structure": "a calculated one from the Materials Project"}, "ground_state": {"method": "r²SCAN+U", "program": "dft", "energy_above_hull_meV_per_atom": 63, "magnetic_order": "antiferromagnetic"}, "notes_on_the_results": {"notes": ["Every transition is moved up by 0.96 eV, which makes the least direct gap 1.76 eV, as in HSE06. The band gap in HSE06 is 1.62 eV, and without phonons nothing is absorbed between the two.", "The transition across r²SCAN+U's least direct gap is weak: its Kane energy 2|p|²/m is 0.12 eV, as a mean over polarisations. That is summed over the 2 transitions within about 0.03 eV of the lowest. No transition at that point up to 3.0 eV higher has a mean Kane energy of 1 eV.", "Some polarisation reaches 1 per μm at 1.76 eV, and at 1.90 eV all of them do, a spread of 0.14 eV.", "Up to 9 eV, the mean ε₂, smoothed, has 5 peaks, of which the lowest in energy and the most prominent are 5.3 at 2.3 eV, 3.9 at 4.3 eV, 4.0 at 5.8 eV and 4.9 at 7.0 eV.", "Light of 589 nm lies above the direct gap, so the index there is the real part of a complex one, which we haven't tested and which can change fast with the wavelength. The mean index doesn't rise from 656 nm to 486, where it is 3.22 and 2.30, so it has no Abbe number.", "Sunlight (AM1.5G) offers 24.8 mA/cm² above the band gap of 1.62 eV, of which a film 500 nm thick on a mirror, with no reflection at its front, absorbs 20.6. With only the radiative loss of a perfect absorber with that gap, a film's efficiency would be 25.0%. That is as uncertain as the absorption near the edge.", "The shift exceeds the gap that it corrects, so the strength of the absorption near the edge is uncertain. Where that absorption is strong, the index is uncertain too, even at long wavelengths. In a magnet one shift for all transitions is crude, and those within an ion's own shell, which colour many such crystals, are missing.", "The remaining notes are on the crystal's structure and ground state.", "The crystal's relaxation began in space group P-3m1 with 25 atoms in the primitive cell, and didn't keep that symmetry.", "The lowest calculated mixture of competing phases rests on the fitted energy of V, with which that metal's compounds are usually off by 0.1 eV for each of its atoms, and seldom by over 0.3. Alloys and other metal-rich compounds of V are left out in r²SCAN+U, and one of them might lower the mixture."]}, "run_times": {"this_property": ["HSE06 single point with band energies (50 atoms, 16 k-points, bands at 3 k-points, spin-polarised): 34 min on 32 vCPUs (AMD EPYC).", "r²SCAN+U single point with independent-particle optics, 2 runs (50 atoms, 64 k-points, spin-polarised): 7.9 min (1 k-point for the optics, 163 empty bands) and 1.9 h (243 empty bands) on 16 vCPUs (AMD EPYC).", "Together these used 51 vCPU-hours."]}}